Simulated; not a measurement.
{"formula": "TaFeNiPt", "space_group": "Pmmm", "property": "electric field gradients and quadrupole couplings", "method": {"name": "r²SCAN", "program": "our DFT code", "known_error": "These runs use our DFT code's usual PAW data, as the ground state did."}, "notes": ["The gradients are for atoms at rest. Vzz is the tensor's principal value of largest size. A coupling is the size of eQVzz/h, for the isotope's tabulated quadrupole moment Q (Stone, IAEA, INDC(NDS)-0833, 2021).", "Spin–orbit coupling is left out, which can move the gradients at and beside Ta and Pt. In our tests it moved some heavy elements' by next to nothing, and Bi's in Bi₂Se₃ by over half.", "We haven't compared a gradient at Pt with measurement, so the known error doesn't cover it.", "The gradients are those of the magnetic state, whose order, uneven filling of the orbitals or slight distortion can give a site a gradient or an asymmetry that the structure's symmetry forbids. Where it makes a site's atoms differ, the largest is given. An NQR line leaves out the hyperfine field of that order, which would split it.", "The remaining notes are on the crystal's structure and ground state.", "r²SCAN puts the magnetic metals Cr, Fe and Co too low in energy beside many of their compounds, so one that has been made can seem unstable, most of all where that element is among its competing phases.", "r²SCAN can give a metal moments that are too large, or that the real one lacks, and can choose the wrong order."], "caution": "Some of these results are doubtful; see the notes after them.", "values": {"sites": {"Ta": {"Vzz_1e21_V_per_m2": -4.33, "asymmetry": 0.08, "isotope": "181Ta", "quadrupole_coupling_size_MHz": 332, "highest_NQR_line_MHz": 71.1}, "Fe": {"Vzz_1e21_V_per_m2": 3.0, "asymmetry": 0.03}, "Ni": {"Vzz_1e21_V_per_m2": 1.49, "asymmetry": 0.18, "isotope": "61Ni", "quadrupole_coupling_size_MHz": 5.83, "highest_NQR_line_MHz": 2.93}, "Pt": {"Vzz_1e21_V_per_m2": -8.52, "asymmetry": 0.2, "Vzz_axis": "along c"}}}, "structure": {"cell": {"a": 3.637, "b": 3.826, "c": 3.898}, "sites": [["Ta", "1a", 0, 0, 0], ["Fe", "1f", 0.5, 0.5, 0], ["Ni", "1d", 0.5, 0, 0.5], ["Pt", "1g", 0, 0.5, 0.5]], "relaxed_in": "r²SCAN", "starting_structure": "a calculated one from the Alexandria database"}, "ground_state": {"method": "r²SCAN", "program": "our DFT code", "energy_above_hull_meV_per_atom": 96, "magnetic_order": "antiferromagnetic"}, "notes_on_the_results": {"notes": ["By Löwdin's projections in our DFT code, Pt's d orbitals hold 8.89 electrons, and dxy + dx²−y² − (dxz + dyz)/2 − dz² is +0.05, with z along the axis of Vzz. These counts move charge from anions to cations, so they compare only between sites with like neighbours, and to about 0.03 electron. A positive imbalance makes Vzz more positive, but uneven p orbitals, which aren't counted, often outweigh it.", "The gradient at Pt is what is left of large parts that cancel.", "The gradient at Ni is less sure than the known error says. In our repeats of gradients over 0.3 × 10²¹ V/m² that passed our other checks, our DFT code's and VASP's sizes differed by over a quarter at 17 of 48 sites of Ni, against 4% of the sites of most other elements.", "At Ta, Fe and Ni, a coarser mesh of k-points may change the gradient by up to a quarter, or by 0.04 × 10²¹ V/m² where it is small."]}, "run_times": {"this_property": ["Our DFT code, r²SCAN single point with electric field gradients (8 atoms, 3,762 k-points, spin-polarised): 2.4 min on 16 vCPUs (Intel Xeon).", "Our DFT code, r²SCAN single point with electric field gradients on a coarser k-mesh as a check (8 atoms, 1,716 k-points, spin-polarised): 60 s on 16 vCPUs (Intel Xeon).", "Our DFT code, r²SCAN single point (8 atoms, 800 k-points, spin-polarised): 41 s on 16 vCPUs (AMD EPYC).", "Together these used 65 vCPU-minutes."]}}